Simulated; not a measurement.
{"formula": "NaSn3SbTe5", "space_group": "R3m", "property": "a calculation that gave no result", "of": {"calculation": "an absorption spectrum with spin–orbit coupling", "settings": {"gap": "HSE06", "wavelength": 589, "thickness": 500}}, "method": {"name": "an absorption spectrum with spin–orbit coupling, for the crystal as relaxed in r²SCAN+rVV10", "program": "dft"}, "notes": ["The remaining notes are on the crystal's structure and ground state.", "The ground state's two gaps alone don't show whether spin–orbit coupling has inverted the bands.", "Without spin–orbit coupling, a narrow gap in r²SCAN+rVV10 of a compound of Sb, Te, Hg or Tl can be too wide as well as too narrow.", "With spin–orbit coupling a gap in r²SCAN+rVV10 is usually too narrow, unless the bands are inverted, so it needn't be nearer the real one than the gap without."], "structure": {"cell": {"a": 4.427, "c": 56.178}, "sites": [["Na", "3a", 0, 0, 0], ["Sn", "3a", 0, 0, 0.1985], ["Sn", "3a", 0, 0, 0.3974], ["Sn", "3a", 0, 0, 0.7977], ["Sb", "3a", 0, 0, 0.5999], ["Te", "3a", 0, 0, 0.1017], ["Te", "3a", 0, 0, 0.2977], ["Te", "3a", 0, 0, 0.5021], ["Te", "3a", 0, 0, 0.7014], ["Te", "3a", 0, 0, 0.9022]], "relaxed_in": "r²SCAN+rVV10", "starting_structure": "a calculated one, made by putting other elements into a structure from the Materials Project or the Crystallography Open Database and relaxing it with the learned potential PET-OMat"}, "ground_state": {"method": "r²SCAN+rVV10", "program": "dft", "energy_above_hull_meV_per_atom": 2, "magnetic_order": "none"}, "notes_on_the_results": {"notes": ["With spin–orbit coupling r²SCAN's bands have no gap, against 0.20 eV without it, and a metal's spectrum with the coupling hasn't been set up here."]}, "run_times": {"this_calculation": ["r²SCAN single point, 2 runs (10 atoms): 5 s (25 k-points) and 22 s (169 k-points) on 4 vCPUs.", "r²SCAN single point with band energies, 3 runs (10 atoms, 100 k-points): from 15 s (bands at 3 k-points) to 29 s (bands at 58 k-points) on 4 vCPUs (Intel Xeon), summing to 69 s.", "r²SCAN+SOC single point with band energies (10 atoms, 64 k-points, with a search for the band edges over many further k-points): 31 s on 16 vCPUs (Intel Xeon).", "Together these used 15 vCPU-minutes."]}}